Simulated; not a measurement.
{"formula": "Ag2VO2(AsO4)", "space_group": "P-1", "property": "refractive index and optical absorption", "method": {"name": "r²SCAN by independent particles, moved to HSE06's gap, without excitons, local fields, phonons or spin–orbit coupling", "program": "dft", "known_error": "In our tests on 54 crystals with direct gaps over 1.2 eV, it missed the refractive index measured below the gap by 3% on average, while Abbe numbers were about a quarter too high, and absorption near the edge was often only half the measured."}, "notes": ["The onsets share the error of HSE06's gap. In our tests on 25 oxides of early transition metals to which it gave 2 to 4 eV, HSE06 missed the measured gap, mostly an edge of absorption, by 0.4 eV on average, and was usually too wide.", "Coordinates of k are in the reciprocal axes of the conventional cell.", "The remaining notes are on the crystal's structure and ground state.", "r²SCAN puts Cu's and Ag's filled d levels too high, so such a compound's gap is typically 0.8 to 1.5 eV too narrow, and can close."], "caution": "The crystal's structure or ground state is in some doubt; see the notes after the results.", "values": {"refractive_index_at_long_wavelengths": 2.14, "electronic_permittivity": 4.6, "refractive_index_at_589_nm": 2.25, "refractive_index_at_589_nm_by_polarisation": {"at 30° from a": 2.14, "at 32° from b": 2.23, "nearly perpendicular to the ab plane": 2.37}, "birefringence_at_long_wavelengths": 0.187, "birefringence_at_589_nm": 0.227, "abbe_number": 13, "onset_of_direct_absorption_at_1_per_μm_eV": 2.96, "onset_above_band_gap_eV": 0.05, "onset_of_direct_absorption_at_10_per_μm_eV": 3.58, "direct_absorption_at_589_nm_per_μm": 0, "efficiency_of_an_ideal_solar_cell_0.5_μm_thick_by_direct_absorption_percent": 4.9}, "structure": {"cell": {"a": 6.424, "b": 6.376, "c": 7.098, "alpha": 92.76, "beta": 115.87, "gamma": 89.43}, "sites": [["Ag", "2i", 0.1102, 0.3852, 0.2108], ["Ag", "2i", 0.3129, 0.5951, 0.6509], ["V", "2i", 0.1196, 0.0798, 0.7297], ["As", "2i", 0.3462, 0.8505, 0.1906], ["O", "2i", 0.0021, 0.7953, 0.4997], ["O", "2i", 0.1655, 0.9968, 0.2581], ["O", "2i", 0.2101, 0.2682, 0.9088], ["O", "2i", 0.2256, 0.8112, 0.9259], ["O", "2i", 0.3967, 0.6194, 0.3075], ["O", "2i", 0.4075, 0.0051, 0.7205]], "relaxed_in": "r²SCAN", "starting_structure": "a calculated one from the Materials Project"}, "ground_state": {"method": "r²SCAN", "program": "dft", "energy_above_hull_meV_per_atom": 0, "magnetic_order": "none"}, "notes_on_the_results": {"notes": ["Every transition is moved up by 1.22 eV, which makes the least direct gap 2.95 eV, as in HSE06. The band gap in HSE06 is 2.90 eV, and without phonons nothing is absorbed between the two.", "The transition across r²SCAN's least direct gap, at the zone-boundary point k = (0.5, −0.5, 0), is weak: its Kane energy 2|p|²/m is 0.13 eV, as a mean over polarisations. No transition at that point up to 3.0 eV higher has a mean Kane energy of 1 eV.", "Some polarisation reaches 1 per μm at 2.95 eV, and at 3.09 eV all of them do, a spread of 0.14 eV. The first polarisation lies at 57° from c and the last at 27° from c, 69° apart.", "Up to 10 eV, the mean ε₂, smoothed, has peaks of 2.7 at 3.8 eV and 4.8 at 7.7 eV.", "Sunlight (AM1.5G) offers 2.4 mA/cm² above the band gap of 2.90 eV, of which a film 500 nm thick on a mirror, with no reflection at its front, absorbs 2.0. With only the radiative loss of a perfect absorber with that gap, a film's efficiency would be 4.9%.", "The remaining notes are on the crystal's structure and ground state.", "The crystal's relaxation moved far from the starting structure."]}, "run_times": {"this_property": ["HSE06 single point with band energies (20 atoms, 36 k-points, bands at 8 k-points): 3.5 min on 16 vCPUs (AMD EPYC).", "r²SCAN single point with independent-particle optics, 2 runs (20 atoms, 72 k-points): 12 s (1 k-point for the optics, 39 empty bands) and 4.0 min (68 empty bands) on 16 vCPUs (AMD EPYC).", "Together these used 2.0 vCPU-hours."]}}